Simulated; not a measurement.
{"formula": "EuMo6Se8", "space_group": "R-3", "property": "magnetic ground state among collinear orders", "method": {"name": "r²SCAN", "program": "dft", "known_error": "On compounds whose moments are Eu's in our tests, it told rightly whether a magnet has a net moment or is an antiferromagnet in 40 of 65, gave a net moment to 25 of the 51 antiferromagnets, and gave moments to all 6 that have no magnetic order. Its competing phases and elements may have used any of our builds. Put on one zero, their energies agreed within 0.13 meV per atom in nine of ten, but about one magnetic run in fifty ended in another state."}, "notes": ["The moments are spins alone, and a site's is that within a sphere whose radius is about 0.4 of its atom's shortest bond.", "r²SCAN can make the volume of a compound of divalent Eu 5% too small.", "r²SCAN can choose the wrong magnetic order in a metal."], "caution": "Some of these results are doubtful; see the notes after them.", "structure": {"cell": {"a": 9.598, "c": 12.063}, "sites": [["Eu", "3a", 0, 0, 0], ["Mo", "18f", 0.0146, 0.1666, 0.4083], ["Se", "6c", 0, 0, 0.243], ["Se", "18f", 0.0021, 0.3718, 0.2506]], "relaxed_in": "r²SCAN", "starting_structure": "a calculated one from the Materials Project"}, "values": {"magnetic_order": "antiferromagnetic", "kind_of_order_is_decided_in_this_method": false, "net_moment_μB_per_formula_unit": 0.0, "site_moments_μB": {"Eu": [6.74, -6.74]}, "list_of_orders": [{"order": "the ground state's order (spins opposed in none of the Eu–Eu pairs at 6.81 Å, none at 6.84 Å and all at 6.88 Å)", "energy_meV_per_magnetic_atom": -1.2}, {"order": "spins opposed in all of the Eu–Eu pairs at 6.81 Å, all at 6.84 Å and all at 6.88 Å", "energy_meV_per_magnetic_atom": -0.8}, {"order": "spins opposed in none of the Eu–Eu pairs at 6.81 Å, all at 6.84 Å and none at 6.88 Å", "energy_meV_per_magnetic_atom": -0.6}, {"order": "spins opposed in all of the Eu–Eu pairs at 6.81 Å, none at 6.84 Å and none at 6.88 Å", "energy_meV_per_magnetic_atom": -0.1}, {"order": "parallel spins", "energy_meV_per_magnetic_atom": 0}]}, "ground_state": {"method": "r²SCAN", "program": "dft", "energy_above_hull_meV_per_atom": 0}, "notes_on_the_results": {"notes": ["By their coarse meshes of k-points, the list's energies can be several meV off.", "The magnetic order is undecided, since the lowest states are too close to rank with confidence. One of them has a net moment of 6.8 μB per formula unit, and the values are for another. Spins are opposed in 1/3 of the Eu–Eu pairs at 6.85 Å and in 2/3 at 9.60 Å. The spins form alternating (101) layers, 6.8 Å apart. With its spins parallel, the net moment is 6.79 μB per formula unit, which counts the spin outside the spheres too.", "This is the lowest state found from 11 collinear starts. The list's distances and energies, per Eu, are from rougher runs with fewer k-points, on one structure close to the final one. With the two compared states relaxed and with the full k-points, this state lies 1.1 meV per Eu below parallel spins.", "The starting structure's symmetry leaves electrons in a partly filled degenerate level, so strains that split it were tried too, and led to this state. Parallel spins weren't found with the same distortion, so the small difference between the two may hold more than a coupling of the spins.", "A distortion to a lower symmetry strains the crystal by up to 0.7% and shifts atoms by up to 0.03 Å, which is averaged out in the structure that is given. Before that averaging, Eu has 8 Se at 2.93 to 3.24 Å.", "The ground state's Fermi level lies about 0.3 eV below a gap of about 1.1 eV, with 4 holes between them for every 30 atoms. r²SCAN puts europium's filled 4f states too high, which often closes a gap. In that functional the crystal's electrons nearly fill whole bands, so the real one may well be a semiconductor."]}}